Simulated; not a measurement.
{"formula": "BaAl4O7", "space_group": "Pnma", "property": "electric field gradients and quadrupole couplings", "method": {"name": "r²SCAN", "program": "dft", "known_error": "In our tests on 74 crystals, 83 quadrupole couplings of various elements lay typically 10% from the measured ones, and within 25% four times in five, though small ones can be far off."}, "notes": ["The gradients are for atoms at rest. Vzz is the tensor's principal value of largest size. A coupling is the size of eQVzz/h, for the isotope's tabulated quadrupole moment Q (Stone, IAEA, INDC(NDS)-0833, 2021). A site's number counts its element's sites in the structure's order.", "The remaining notes are on the crystal's structure and ground state.", "The gap in r²SCAN is typically 20 to 30% too narrow, by our tests."], "caution": "Some of these results are doubtful; see the notes after them.", "values": {"sites": {"Ba": {"Vzz_1e21_V_per_m2": -9.27, "asymmetry": 0.35, "isotope": "137Ba", "quadrupole_coupling_size_MHz": 52.9, "highest_NQR_line_MHz": 27.0}, "Al1": {"Vzz_1e21_V_per_m2": 1.94, "asymmetry": 0.57, "Vzz_axis": "towards a neighbouring O", "isotope": "27Al", "quadrupole_coupling_size_MHz": 6.89, "highest_NQR_line_MHz": 1.96}, "Al2": {"Vzz_1e21_V_per_m2": -2.86, "asymmetry": 0.23, "Vzz_axis": "at 23° to its shortest bond (to O)", "isotope": "27Al", "quadrupole_coupling_size_MHz": 10.1, "highest_NQR_line_MHz": 3.01}, "O1": {"Vzz_1e21_V_per_m2": -2.09, "asymmetry": 0.79, "isotope": "17O", "quadrupole_coupling_size_MHz": 1.29, "highest_NQR_line_MHz": 0.354}, "O2": {"Vzz_1e21_V_per_m2": 2.38, "asymmetry": 0.98, "isotope": "17O", "quadrupole_coupling_size_MHz": 1.48, "highest_NQR_line_MHz": 0.392}, "O3": {"Vzz_1e21_V_per_m2": 2.39, "asymmetry": 0.34, "isotope": "17O", "quadrupole_coupling_size_MHz": 1.48, "highest_NQR_line_MHz": 0.434}, "O4": {"Vzz_1e21_V_per_m2": -3.81, "asymmetry": 0.14, "isotope": "17O", "quadrupole_coupling_size_MHz": 2.36, "highest_NQR_line_MHz": 0.704}}}, "structure": {"cell": {"a": 10.265, "b": 12.895, "c": 4.898}, "sites": [["Ba", "4c", 0.1669, 0.25, 0.2266], ["Al", "8d", 0.0922, 0.6319, 0.2934], ["Al", "8d", 0.1569, 0.0016, 0.7994], ["O", "4c", 0.3384, 0.25, 0.7079], ["O", "8d", 0.0693, 0.1162, 0.8026], ["O", "8d", 0.1098, 0.6133, 0.6451], ["O", "8d", 0.19, 0.5313, 0.1449]], "relaxed_in": "r²SCAN", "starting_structure": "a calculated one from the Alexandria database"}, "ground_state": {"method": "r²SCAN", "program": "dft", "energy_above_hull_meV_per_atom": 40, "magnetic_order": "none"}, "notes_on_the_results": {"notes": ["By Löwdin's projections, Al1's p orbital along the axis of Vzz holds 0.40 electrons, and the two across it 0.41 each on average; Al2's p orbital along the axis of Vzz holds 0.43 electrons, and the two across it 0.38 each on average. These counts move charge from anions to cations, so they compare only between sites with like neighbours, and to about 0.03 electron. In our tests an imbalance of under 0.2 electron followed the gradient poorly.", "Where the asymmetry is near 1, Vzz's sign and axis say little.", "The remaining notes are on the crystal's structure and ground state.", "Another structure of this formula, one built by analogy with a form of SrAl₄O₇, in space group C2/c, lies 24 meV per atom below the crystal."]}, "run_times": {"this_property": ["r²SCAN single point with electric field gradients (48 atoms, 72 k-points): 20 s on 16 vCPUs (AMD EPYC).", "r²SCAN single point (48 atoms, 72 k-points): 24 s on 16 vCPUs (AMD EPYC).", "Together these used 12 vCPU-minutes."]}}